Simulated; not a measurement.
{"formula": "CaYPd6", "space_group": "P4/mmm", "property": "electric field gradients and quadrupole couplings", "method": {"name": "r²SCAN", "program": "our DFT code", "known_error": "In our tests on 74 crystals, 83 quadrupole couplings of various elements lay typically 10% from the measured ones, and within 25% four times in five, though small ones can be far off."}, "notes": ["The gradients are for atoms at rest. Vzz is the tensor's principal value of largest size. A coupling is the size of eQVzz/h, for the isotope's tabulated quadrupole moment Q (Stone, IAEA, INDC(NDS)-0833, 2021). A site's number counts its element's sites in the structure's order."], "caution": "Some of these results are doubtful; see the notes after them.", "values": {"sites": {"Ca": {"Vzz_1e21_V_per_m2": 0.09, "asymmetry": 0.0, "Vzz_axis": "along c", "isotope": "43Ca", "quadrupole_coupling_size_MHz": 0.093, "highest_NQR_line_MHz": 0.02}, "Y": {"Vzz_1e21_V_per_m2": -0.18, "asymmetry": 0.0}, "Pd1": {"Vzz_1e21_V_per_m2": -8.79, "asymmetry": 0.0, "isotope": "105Pd", "quadrupole_coupling_size_MHz": 140, "highest_NQR_line_MHz": 42.1}, "Pd2": {"Vzz_1e21_V_per_m2": -10.3, "asymmetry": 0.0, "isotope": "105Pd", "quadrupole_coupling_size_MHz": 164, "highest_NQR_line_MHz": 49.2}, "Pd3": {"Vzz_1e21_V_per_m2": -9.97, "asymmetry": 0.02, "isotope": "105Pd", "quadrupole_coupling_size_MHz": 159, "highest_NQR_line_MHz": 47.7}}}, "structure": {"cell": {"a": 4.102, "c": 8.161}, "sites": [["Ca", "1a", 0, 0, 0], ["Y", "1b", 0, 0, 0.5], ["Pd", "1c", 0.5, 0.5, 0], ["Pd", "1d", 0.5, 0.5, 0.5], ["Pd", "4i", 0, 0.5, 0.2524]], "relaxed_in": "r²SCAN", "starting_structure": "a calculated one, made by putting other elements into a structure from the Materials Project or the Crystallography Open Database and relaxing it with the learned potential PET-OMat"}, "ground_state": {"method": "r²SCAN", "program": "our DFT code", "energy_above_hull_meV_per_atom": 27, "magnetic_order": "none"}, "notes_on_the_results": {"notes": ["The gradient at Pd1, Pd2 and Pd3 is what is left of large parts that cancel. In our repeats of gradients over 0.3 × 10²¹ V/m² that passed our other checks, our DFT code's and VASP's sizes differed by over a quarter at 3 of 36 sites of Pd and 12 of 55 of Pt.", "At Y, Pd1, Pd2 and Pd3, a coarser mesh of k-points may change the gradient by up to a quarter, or by 0.04 × 10²¹ V/m² where it is small."]}, "run_times": {"this_property": ["Our DFT code, r²SCAN single point with electric field gradients (8 atoms, 2,744 k-points): 10 s on 16 vCPUs (AMD EPYC).", "Our DFT code, r²SCAN single point with electric field gradients (8 atoms, 1,352 k-points): 32 s on 4 vCPUs (AMD EPYC).", "Together these used 4.8 vCPU-minutes."]}}